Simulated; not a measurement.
{"formula": "Ba4RhAg2", "space_group": "C2/m", "property": "relaxed structure and formation energy", "method": {"name": "r²SCAN", "program": "dft", "known_error": "On alloys and other crystals with few anions or none in our tests, it missed measured formation enthalpies by 0.05 eV per atom and volumes by 1.5% on average. Its competing phases and elements may have used any of our builds. Put on one zero, their energies agreed within 0.13 meV per atom in nine of ten, but about one magnetic run in fifty ended in another state."}, "notes": ["A learned potential took the relaxation's first steps, and DFT finished it. No distortion of lower symmetry was looked for, except any that an order of spins or orbitals brings, so the crystal may be unstable against one.", "The hull is built from a list of measured and predicted phases of these elements, in the same method. Most of those were relaxed by a learned potential and then loosely by DFT, which in a few left the potential's cell as it was.", "In our tests the cohesive energies of 22 transition metals missed by 0.4 eV per atom on average, and a compound carries its elements' errors in proportion.", "The states at the Fermi level are averaged over about 0.1 eV.", "A label such as Ba1 counts that element's sites, in the structure's order.", "The formation energy is relative to bcc Ba, fcc Rh and fcc Ag.", "Our list of phases has no other structure of this formula, so none was compared."], "values": {"formation_energy_eV_per_atom": -0.22, "energy_above_hull_meV_per_atom": 33, "cohesive_energy_eV_per_atom": 2.98, "band_gap_eV": 0.0, "states_at_fermi_level_per_eV_per_atom": 0.57, "unenhanced_sommerfeld_coefficient_mJ_per_K2_per_mol_of_atoms": 1.34, "density_g_per_cm3": 5.31, "volume_Å3_per_atom": 38.81, "magnetic_order": "none", "dimensions_of_bonding": 3, "is_polar": false, "nearest_neighbours_Å": {"Ag–Ag": 2.88, "Ba–Rh": 3.01}, "neighbours": {"Ba1": "1 Rh at 3.01 Å and 3 Ag (2 at 3.48 and 1 at 3.70 Å)", "Ba2": "2 Rh at 3.12 Å (98° apart) and 3 Ag at 3.53 Å", "Rh": "6 Ba (2 at 3.01 and 4 at 3.12 Å) [octahedron, angles 82 to 98°]", "Ag": "2 Ag at 2.88 Å (110° apart) and 6 Ba (2 at 3.48, 3 at 3.53 and 1 at 3.70 Å)"}, "lowest_mixture_of_other_formulas": [{"formula": "Ba3Rh", "space_group": "C2/m", "share_of_atoms": 0.571, "formation_energy_eV_per_atom": -0.224, "structure_is_by_analogy": true}, {"formula": "BaAg2", "space_group": "P6/mmm", "share_of_atoms": 0.429, "formation_energy_eV_per_atom": -0.291, "structure_is_from": "the Materials Project"}], "energy_above_that_mixture_meV_per_atom": 33}, "structure": {"cell": {"a": 16.801, "b": 4.72, "c": 6.996, "beta": 101.66}, "sites": [["Ba", "4i", 0.1474, 0, 0.8167], ["Ba", "4i", 0.4192, 0, 0.7409], ["Rh", "2a", 0, 0, 0], ["Ag", "4i", 0.2394, 0, 0.3791]], "relaxed_in": "r²SCAN", "before_relaxation": {"source": "a calculated one from the Alexandria database", "space_group": "C2/m", "cell": {"a": 16.962, "b": 4.774, "c": 6.974, "beta": 101.61}, "sites": [["Ba", "4i", 0.1506, 0, 0.8229], ["Ba", "4i", 0.421, 0, 0.7333], ["Rh", "2a", 0, 0, 0], ["Ag", "4i", 0.2376, 0, 0.3752]]}}, "notes_on_the_results": {"notes": ["The BaAg₂ in the mixture lies 7 meV per atom below a measured form, which is in space group Imma (COD 2009180).", "Weak moments appear on a coarse mesh of k-points, but the finest leaves only a net 0.10 μB in its cell of 7 atoms, which counts as a trace."]}, "run_times": {"relaxation_and_ground_state": ["The learned potential PET-MAD, first guess at the structure, which DFT may not use (7 atoms): 10 s on 4 vCPUs (AMD EPYC).", "r²SCAN single point, 7 runs (7 atoms): from 11 s (135 k-points, light settings) to 32 s (135 k-points, spin-polarised, light settings) on 4 vCPUs (AMD EPYC), summing to 2.8 min.", "r²SCAN single point, 3 runs (spin-polarised, light settings): from 12 s (7 atoms, 162 k-points) to 36 s (14 atoms, 81 k-points) on 16 vCPUs (AMD EPYC), summing to 69 s.", "r²SCAN relaxation, 2 runs (7 atoms, spin-polarised, 6 steps): 45 s (162 k-points) and 1.9 min (360 k-points) on 16 vCPUs (AMD EPYC).", "r²SCAN single point with band energies (7 atoms, 196 k-points, bands at 241 k-points): 21 s on 16 vCPUs (AMD EPYC).", "Together these used 79 vCPU-minutes."]}}